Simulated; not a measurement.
{"formula": "Na2PbSnF6", "space_group": "R3", "property": "Mössbauer parameters", "of": {"nucleus": "119Sn"}, "method": {"name": "r²SCAN", "program": "dft", "known_error": "In our tests its isomer shifts missed 27 measured ones by 0.12 mm/s on average, and its splittings were typically a quarter off, and too large for tin(II)."}, "notes": ["The parameters are for atoms at rest. Velocities are for the γ ray of 23.87 keV. The splitting has the sign of eQVzz, for the excited level's tabulated quadrupole moment Q of −132 mb (Stone, IAEA, INDC(NDS)-0833, 2021).", "The isomer shift is against CaSnO₃ or SnO₂, from the density at the nucleus by a straight line that is fitted to the measured shifts of 27 sites. How well it ranks similar crystals hasn't been tested.", "Spin–orbit coupling is left out, which can move the gradients at and beside Pb and Sn. In our tests it moved some heavy elements' by next to nothing, and Bi's in Bi₂Se₃ by over half.", "The remaining notes are on the crystal's structure and ground state.", "Without spin–orbit coupling, the gap in r²SCAN of a halide of Tl or Pb is typically about 10% too narrow.", "With spin–orbit coupling a gap in r²SCAN is usually too narrow, so it needn't be nearer the real one than the gap without."], "structure": {"cell": {"a": 6.195, "c": 14.312}, "sites": [["Na", "3a", 0, 0, 0], ["Na", "3a", 0, 0, 0.5007], ["Pb", "3a", 0, 0, 0.2246], ["Sn", "3a", 0, 0, 0.725], ["F", "9b", 0.0424, 0.2719, 0.6231], ["F", "9b", 0.0415, 0.6047, 0.78]], "relaxed_in": "r²SCAN", "starting_structure": "a calculated one from the Alexandria database"}, "values": {"sites": {"Sn": {"isomer_shift_mm_per_s": 3.56, "quadrupole_splitting_mm_per_s": 1.86, "Vzz_1e21_V_per_m2": -22.4, "asymmetry": 0, "Vzz_axis": "along c"}}}, "ground_state": {"method": "r²SCAN", "program": "dft", "energy_above_hull_meV_per_atom": 36, "magnetic_order": "none"}, "notes_on_the_results": {"notes": ["By Löwdin's projections, Sn's valence shell holds 1.73 s and 1.13 p electrons, of which the p orbital along the axis of Vzz holds 0.52 electrons, and the two across it 0.30 each on average. These counts move charge from anions to cations, so they compare only between sites with like neighbours, and to about 0.03 electron. In our tests such counts followed large changes of a gradient, but not always those of about 10%. In a few test crystals an s electron was worth about +3.6 mm/s of shift, and a p electron −0.4."]}, "run_times": {"this_property": ["r²SCAN single point with electric field gradients (10 atoms, 7×7×7 k-mesh): 33 s on 4 vCPUs (Intel Xeon).", "r²SCAN single point (10 atoms, 7×7×7 k-mesh): 24 s on 4 vCPUs (Intel Xeon).", "Together these used 3.8 vCPU-minutes."]}}